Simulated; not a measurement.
{"formula": "GeSb2Te4", "space_group": "R3m", "property": "point defect", "of": {"defect": "Sn on Sb's site", "site": ["Sb", "3a", 0, 0, 0.4816]}, "method": {"name": "DD-RSH-CAM supercell at one k-point, with the atoms held where r²SCAN+rVV10 left them after a search in PBEsol, and corrected for its size", "program": "VASP 6.6.1, with our DFT code for the band gap and the permittivities, and pydefect 0.10.1 for the correction", "known_error": "Seventeen donors' levels were 0.19 eV from measured ones on average, but the six deeper than 0.1 eV were 0.4 off and the worst 1.7."}, "notes": ["Those differ slightly, which adds to the error of any difference between the runs, and can by itself fail a check.", "Only the nearest neighbours are listed, so longer bonds may be left out.", "A shallow level's depth isn't the hybrid's own, since the model takes its mass and permittivity from the study in r²SCAN.", "The remaining notes are on the crystal's structure and ground state.", "Without spin–orbit coupling, a narrow gap in r²SCAN+rVV10 of a compound of Sb, Te, Hg or Tl can be too wide as well as too narrow.", "With spin–orbit coupling a gap in r²SCAN+rVV10 is usually too narrow, so it needn't be nearer the real one than the gap without."], "caution": "Some of these results are doubtful; see the notes after them.", "structure": {"cell": {"a": 4.223, "c": 42.779}, "sites": [["Ge", "3a", 0, 0, 0], ["Sb", "3a", 0, 0, 0.2422], ["Sb", "3a", 0, 0, 0.4816], ["Te", "3a", 0, 0, 0.1081], ["Te", "3a", 0, 0, 0.3663], ["Te", "3a", 0, 0, 0.6164], ["Te", "3a", 0, 0, 0.8624]], "relaxed_in": "r²SCAN+rVV10", "starting_structure": "a calculated one from the Materials Project"}, "values": {"host_band_gap_eV": 0.33, "stable_charges": [0, -1], "transition_levels": [{"charges": "0/-1", "above_valence_band_eV": 0.0, "below_conduction_band_eV": 0.33, "kind": "shallow acceptor"}]}, "ground_state": {"method": "r²SCAN+rVV10", "program": "our DFT code", "energy_above_hull_meV_per_atom": 17, "magnetic_order": "none"}, "notes_on_the_results": {"notes": ["Charges from +1 to −1 were calculated, in a supercell of 49 atoms whose images lie 11.2 Å apart. There, at one mean-value k-point, away from Γ, VASP relaxed nine defect structures with PBEsol, and then, with r²SCAN+rVV10, the best at each charge that the defect held. A relaxation stops, often at its first step in the second functional, once it is predicted to gain under 4 meV more in the first or 8 meV in the second, and that gain is counted. One that runs out of steps may have up to 50 meV left. The size correction (after Kumagai and Oba) uses a static permittivity of 23 to 141 by axis, from our DFT code's perturbation theory with r²SCAN. That functional gives this crystal a direct gap of only 0.33 eV, so the permittivity is a rough one, from a coarse k-mesh that avoids the points of high symmetry. Of two sites it is on the one that is lowest at a charge of −1, by 0.01 eV in PBEsol. Its other charges were started only there, and on another site its levels may differ.", "VASP then ran DD-RSH-CAM on two of the defect's structures and on the perfect cell, with the atoms held. Those are the states that were stable in r²SCAN or might become so, and the hybrid hasn't tested any other charge. The valence-band top is the perfect cell's highest level, moved by r²SCAN's step from its k-point to the true top, and the gap of 0.3 eV is DD-RSH-CAM's by our DFT code. Spin–orbit coupling is left out, and may narrow that gap by up to a few tenths of an eV. DD-RSH-CAM's share of exact exchange falls from 100% at short range to 2% at long range, which is the inverse of the crystal's electronic permittivity, and is half way between at 0.4 Å.", "As the Fermi level rises through the gap, the defect's charge goes from 0 to −1. (0/−1) is shallow: no deeper state of its hole was found, and a hydrogen-like model with a calculated band mass of 0.25 free-electron masses binds it by under 0.01 eV. No positive state was found to be stable in the gap.", "Counting from the valence-band top, the study from r²SCAN+rVV10's energies, in HSE06's gap of 0.4 eV, has (0/−1) shallow, under 0.01 eV from the valence-band top by a hydrogen-like model.", "At a charge of −1, it has 6 Te at 3.02 to 3.23 Å, where Sb had 6 Te at 2.98 to 3.17 Å.", "In DD-RSH-CAM some of the charge is in a band at a charge of 0, so that state is left out.", "These further numbers aren't settled. A state at a charge of 0 isn't counted, since some of the charge is in a band. If it is counted, then by DD-RSH-CAM's own states, at 0 and −1, (0/−1) lies 0.26 eV inside the valence band. The energy of so spread a hole depends on the cell. At its one k-point, the perfect crystal's highest filled level lies 0.34 eV below the valence-band top, and the hole gains up to 0.05 eV by exchange with itself.", "The remaining notes are on the crystal's structure and ground state.", "The crystal's relaxation moved far from the starting structure.", "Another structure of this formula, one from Alexandria in space group R-3m, lies 9 meV per atom below the crystal."]}, "run_times": {"this_property": ["Our DFT code, r²SCAN DFPT permittivity and Born charges with their ground state (7 atoms, 196 k-points, 3,136-point k-mesh for the density and further k-points of its own for the field's response): 3.6 min on 16 vCPUs (AMD EPYC).", "Our DFT code, RPA@r²SCAN dielectric matrix at one q-point with its ground state (7 atoms, 4 k-points, 919 empty bands, 150 eV screening cutoff): 15 s on 16 vCPUs (AMD EPYC).", "Our DFT code, DD-RSH-CAM single point (7 atoms, 100 k-points): 38 min on 16 vCPUs (AMD EPYC).", "Our DFT code, DD-RSH-CAM's screened stand-in single point with band energies, 5 runs (7 atoms, 100 k-points): from 48 min (bands at 5 k-points) to 83 min (bands at 19 k-points) on 16 vCPUs (AMD EPYC), summing to 5.7 h.", "Our DFT code, r²SCAN single point, 2 runs (7 atoms): 5 s (49 k-points) and 11 s (196 k-points) on 4 vCPUs (AMD EPYC).", "Our DFT code, r²SCAN single point with band energies, 7 runs (7 atoms): from 9 s (100 k-points, bands at 4 k-points) to 18 s (121 k-points, bands at 88 k-points) on 4 vCPUs (AMD EPYC), summing to 84 s.", "Our DFT code, HSE06 single point with band energies, 2 runs (7 atoms, 100 k-points): 30 min (bands at 3 k-points) and 34 min (bands at 5 k-points) on 16 vCPUs (AMD EPYC).", "Our DFT code, r²SCAN DFPT permittivity and Born charges with their ground state (7 atoms, 49 k-points): 7.0 min on 4 vCPUs (AMD EPYC).", "Our DFT code, r²SCAN DFPT Γ-point phonons with their ground state (7 atoms, 49 k-points): 7.3 min on 16 vCPUs (AMD EPYC).", "pydefect, finite-size charge corrections, 9 runs: 2 to 3 s each on 4 vCPUs (AMD EPYC), summing to 21 s.", "Its runs, timed or not, include those on the perfect crystal, and the semilocal search for the defect's structures."]}}